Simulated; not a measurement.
{"formula": "La3Y2ScTe6", "space_group": "C2/m", "property": "surface energy and work function", "of": {"face": "(0 0 1)", "terminations": ["Te, with Sc at 0.78 Å beneath it as cut", "La, with Te at 0.57 Å beneath it as cut"]}, "method": {"name": "r²SCAN+rVV10 on a slab", "program": "dft", "known_error": "In our r²SCAN tests, work functions were 0.2 eV too low on average and up to 0.7 (37 faces of 16 crystals), and five elements' mean surface energies within 21% of measurement; compounds' are untested."}, "notes": ["The surface stress is rough: in our test on one face of a metal, it went from 0.8 to 1.9 N/m with the mesh and the thickness.", "The cut breaks 7.0 La–Te (3.20 to 3.24 Å), 4.7 Sc–Te (3.00 Å) and 4.7 Y–Te (3.06 Å) bonds per nm², for the two new faces together.", "The slab's two sides differ, so its energy and stress are their means, and any pair of numbers is in the order of the terminations.", "The slab is bare and stoichiometric. A learned potential (PET-OMat) chose its cut and starting positions, from which r²SCAN+rVV10 relaxed it, with its middle held. A reconstruction may have been missed, and no other thickness was tried.", "The values leave out spin–orbit coupling."], "values": {"mean_surface_energy_J_per_m2": 0.96, "work_function_eV": [4.17, 2.96], "mean_tensile_surface_stress_averaged_over_directions_N_per_m": 0.7, "outer_atoms_move_out_from_slab_middle_A": [{"Te": 0.02}, {"La": -0.18}]}, "structure": {"cell": {"a": 19.359, "b": 4.396, "c": 8.898, "beta": 104.31}, "sites": [["La", "2a", 0, 0, 0], ["La", "4i", 0.3301, 0, 0.6642], ["Y", "4i", 0.3337, 0, 0.1672], ["Sc", "2c", 0, 0, 0.5], ["Te", "4i", 0.1576, 0, 0.5899], ["Te", "4i", 0.1703, 0, 0.0741], ["Te", "4i", 0.498, 0, 0.2697]], "relaxed_in": "r²SCAN+rVV10", "starting_structure": "a calculated one from the Alexandria database", "slab": {"atoms": 24, "thickness_A": 17.2, "surface_cell": {"a": 4.4, "b": 9.93, "gamma": 77.2}}}, "ground_state": {"method": "r²SCAN+rVV10", "program": "dft", "energy_above_hull_meV_per_atom": 27, "magnetic_order": "none"}, "notes_on_the_results": {"notes": ["Another cut of this face gives 0.92 J/m²."]}, "run_times": {"this_property": ["The learned potential PET-OMat, first guess at the structure, which DFT may not use (12 atoms): 9 s on 4 vCPUs (AMD EPYC).", "The learned potential PET-OMat, screening and relaxations of candidate slabs, 3 runs (at most 112 atoms): from 36 s (1 face) to 5.8 min (16 faces) on 16 vCPUs, summing to 7.2 min.", "r²SCAN+rVV10 relaxation in a fixed cell, 4 runs (cell with vacuum): from 68 s (24 atoms, 45 k-points, 5 steps) to 4.0 min (48 atoms, 20 k-points, 6 steps) on 16 vCPUs (Intel Xeon), summing to 11 min.", "r²SCAN+rVV10 single point, 8 runs: from 77 s (12 atoms, 630 k-points) to 4.8 min (48 atoms, 42 k-points, cell with vacuum) on 16 vCPUs (Intel Xeon), summing to 19 min.", "Together these used 10 vCPU-hours.", "These runs were for 4 cuts of its faces together."]}}